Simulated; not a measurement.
{"material": "amorphous SiO₂/largely crystalline HfO₂ with an oxide layer of 50% Gd and 50% Yb", "family": "dipole layers between amorphous silica and largely crystalline hafnia", "design": {"dopant": "Gd", "codopant": "Yb", "share": 50}, "added_cations_1e14_per_cm2": {"Gd": 3.63, "Yb": 3.63}, "method": "Learned potentials made this structure. NEP89 quenched the two films, and PET-MAD relaxed them, and then, with every mass set to 25 u, melted the middle of the stack at 5000 K, held it at 3200 K for 4.5 ps, cooled it to 1400 K in 9 ps and then to 100 K, and relaxed it. r²SCAN in VASP at 420 eV (PAW, Γ point, dipole correction) then relaxed it for up to 12 steps, towards 0.12 eV/Å. Atoms tagged 0 stayed where the potentials put them, and those tagged 2 moved as one body. A threshold shift is the vacuum step of a blank, which is the same stack with a layer of HfO₂, less this stack's. The learned potential is poor for open 4f shells, so it melted Y in place of Gd, and only the DFT relaxation tells the two apart. There Gd is trivalent, with its 4f electrons held in the core, so their levels are left out of the gap. The learned potential is poor for open 4f shells, so it melted Lu in place of Yb, and only the DFT relaxation tells the two apart. There Yb is trivalent, with its 4f electrons held in the core, so their levels are left out of the gap. Our DFT code has no PAW file of Eu, Gd or Yb with 4f in the core, so VASP calculated these cells. The undoped ones are our DFT code's.", "check_against_measurements": "This method missed its check: for six elements, differences between mean shifts were 0.32 V off, where 0.25 was allowed and predicting no change gives 0.44. That supports a large change's direction, and not its size. The other quantities are unchecked. Measured with Gd alone, in other stacks: about −0.35 V from a cap of unknown dose, though +0.11 V without the gate's silicon overlayer (Caraveo-Frescas et al., Applied Physics Letters, 2012). No measured shift was compared for Yb.", "limits": "There is no silicon channel, gate metal or fixed charge, and the layer was put at the interface by hand. The potentials have no explicit long-range electrostatics. PET-MAD's energies favour large dipoles more than r²SCAN's do, so it probably exaggerates differences between layers. The slab's free faces can set its gap. The melt's height is fixed by an assumed volume for each oxide, which the added thickness mostly repeats.", "note": "This is one small glass. Its step scatters from glass to glass by 0.6 to 1.2 V, depending on the layer, so only the mean of many is a prediction. A state's shares are of its weight inside VASP's PAW spheres, and another division would give other shares.", "zero_of_the_shifts": "The blank only adds HfO₂ to HfO₂, which should shift nothing, yet its vacuum step lies 0.26 ± 0.05 V from that of the stack with no layer, for an unknown cause. So the zero of these shifts is unsure by about that much, and those from the blank were mostly more negative than the measured ones.", "threshold_shift_of_all_cells_V": {"mean": -0.424, "standard_error": 0.083, "cells": 128, "mean_from_the_stack_with_no_layer": -0.159}, "r2SCAN": {"vacuum_step_hafnia_less_silica_eV": -0.575, "slab_gap_eV": 4.182, "highest_filled_state_shares": {"O": 0.94, "Si": 0.0, "Hf": 0.03, "Gd": 0.01, "Yb": 0.02}, "lowest_empty_state_shares": {"O": 0.15, "Si": 0.0, "Hf": 0.81, "Gd": 0.01, "Yb": 0.02}, "threshold_shift_V": -0.795, "largest_force_left_eV_per_angstrom": 1.039, "dopants": {"Gd": {"effective_coordination_number": 5.55, "oxygen_bond_angstrom": 2.296, "share_of_its_oxygens_on_Si": 0.43, "share_of_its_oxygens_on_Hf": 0.71}, "Yb": {"effective_coordination_number": 5.75, "oxygen_bond_angstrom": 2.241, "share_of_its_oxygens_on_Si": 0.61, "share_of_its_oxygens_on_Hf": 0.44}}, "Si_O_Si_bridges": 41, "oxygens_on_one_Si": 14, "O_O_bonds": 0}, "structure_from_the_learned_potentials": {"cell_angstrom": [10.5, 10.5, 29.0], "elements": "O O Si O O O O Si Si O O Si O O O Si O O Si Si Si O O Si O O O Si O O Si Si O O O O O Si Si O O O Si Si O O Si O O Si O O O O O O O O O Si O Si Si O O O O Si Si O O Si Hf O O O Hf Hf O O O Hf O Hf O Hf Hf O O Hf Hf O O O O Hf O O O O Hf Hf O Hf Hf O O O O O O O O O Hf Hf Hf Hf O O O O O Hf O O Hf O O O O Hf O O O Hf Hf O O O Hf O O O O Gd O O Gd Gd O Yb O O Yb O O O O O O Yb Yb Gd", "tags": "10001011101011000110110111110011001110110101000100010101111001010000100011221212111121222222212221121212211211221112122212211111111212221122122111111111111111111111", "positions_angstrom": [[9.738, 2.442, 11.252], [0.514, 7.755, 8.234], [7.578, 5.099, 6.272], [5.448, 2.96, 7.626], [10.034, 10.315, 11.306], [6.96, 9.418, 6.055], [9.036, 7.75, 11.859], [9.913, 3.538, 12.51], [2.623, 0.518, 9.69], [1.35, 4.02, 5.688], [2.012, 0.808, 13.528], [0.034, 3.964, 6.672], [1.255, 1.362, 9.924], [10.098, 1.144, 14.7], [3.249, 5.728, 5.918], [6.077, 6.374, 8.526], [7.47, 6.648, 5.698], [9.697, 6.316, 9.754], [10.193, 1.135, 10.346], [3.808, 7.034, 6.682], [5.254, 2.481, 11.366], [8.747, 3.496, 13.693], [5.039, 7.69, 5.853], [8.771, 9.376, 11.756], [1.38, 7.009, 12.233], [6.036, 1.197, 10.818], [3.382, 5.194, 12.036], [5.107, 7.974, 10.849], [6.71, 7.757, 7.959], [0.316, 5.029, 7.864], [6.436, 10.406, 9.92], [3.321, 0.479, 12.65], [4.504, 6.445, 8.056], [2.979, 3.756, 7.759], [0.795, 3.326, 13.37], [3.964, 1.99, 12.321], [10.112, 5.065, 11.984], [4.164, 3.02, 8.583], [9.152, 6.179, 11.255], [0.513, 10.418, 18.16], [4.05, 3.232, 5.435], [1.85, 5.959, 9.82], [5.555, 2.891, 6.02], [1.13, 0.636, 14.905], [9.461, 0.794, 8.866], [3.743, 1.508, 8.992], [9.966, 0.881, 7.336], [7.705, 9.68, 10.569], [0.534, 10.145, 7.024], [2.902, 4.169, 6.168], [2.411, 9.718, 8.763], [5.848, 6.639, 10.08], [6.595, 4.036, 5.508], [6.104, 3.361, 12.4], [0.008, 2.388, 7.06], [7.239, 2.184, 15.857], [5.242, 9.318, 9.992], [3.569, 7.559, 10.89], [3.036, 10.454, 11.158], [0.559, 6.25, 8.874], [9.084, 4.483, 6.106], [4.158, 8.919, 14.752], [1.488, 8.949, 7.678], [4.748, 3.493, 10.108], [8.576, 0.774, 6.526], [6.12, 1.372, 5.845], [6.996, 5.216, 7.807], [7.029, 0.372, 6.781], [2.495, 6.397, 11.283], [2.605, 8.134, 6.792], [6.599, 0.377, 8.405], [6.583, 7.89, 6.334], [1.616, 1.865, 18.185], [2.918, 8.964, 19.951], [6.496, 5.526, 23.557], [1.577, 0.278, 21.751], [3.973, 3.924, 19.396], [2.688, 9.025, 22.033], [8.302, 9.276, 19.84], [9.354, 3.777, 21.552], [5.443, 3.433, 18.091], [7.086, 2.133, 17.962], [8.33, 0.434, 17.61], [1.332, 5.741, 17.99], [4.054, 2.028, 23.521], [9.491, 0.316, 19.415], [0.101, 0.275, 23.138], [4.107, 0.279, 21.557], [9.302, 2.028, 23.512], [2.691, 2.028, 22.042], [7.938, 5.526, 22.029], [9.301, 5.531, 23.508], [6.497, 9.021, 23.557], [2.924, 0.323, 18.013], [1.245, 2.026, 23.565], [5.352, 0.273, 23.142], [4.104, 3.775, 21.558], [0.013, 5.248, 16.489], [2.358, 3.854, 18.023], [6.823, 3.774, 21.75], [4.077, 7.199, 19.357], [5.351, 7.273, 23.135], [4.286, 10.028, 13.511], [5.352, 3.774, 23.143], [7.94, 2.025, 22.035], [1.673, 1.785, 15.955], [5.39, 5.546, 19.734], [1.574, 3.776, 21.752], [7.944, 3.994, 18.587], [3.215, 2.046, 19.83], [9.351, 7.275, 21.546], [6.824, 0.275, 21.747], [2.781, 5.569, 19.853], [8.17, 9.715, 13.231], [6.797, 3.854, 14.604], [0.099, 3.776, 23.14], [9.082, 6.792, 16.505], [2.688, 5.528, 22.035], [1.244, 5.529, 23.559], [9.356, 0.28, 21.55], [5.592, 8.234, 15.052], [4.102, 7.274, 21.551], [6.496, 2.022, 23.561], [4.204, 0.035, 19.47], [7.441, 5.063, 16.114], [4.78, 3.881, 14.791], [9.708, 3.557, 19.436], [8.212, 1.903, 19.831], [5.85, 0.707, 18.528], [0.3, 7.63, 17.15], [0.013, 5.351, 19.33], [0.099, 7.276, 23.132], [2.615, 7.359, 17.908], [1.571, 7.276, 21.74], [4.054, 9.024, 23.507], [7.938, 9.025, 22.027], [6.52, 5.364, 18.022], [7.765, 6.919, 18.101], [6.822, 7.275, 21.74], [1.246, 9.023, 23.557], [1.852, 9.158, 17.235], [9.303, 9.027, 23.503], [4.052, 5.529, 23.513], [10.249, 2.737, 17.619], [4.862, 6.293, 17.335], [10.372, 3.32, 15.504], [6.269, 5.765, 13.917], [5.858, 7.781, 12.233], [1.084, 6.967, 14.297], [8.319, 0.197, 15.297], [7.729, 5.527, 11.41], [2.92, 3.746, 13.616], [0.428, 1.946, 19.871], [5.295, 8.759, 19.169], [4.429, 6.07, 15.281], [3.542, 9.511, 16.097], [1.026, 9.576, 15.362], [2.35, 5.254, 14.948], [8.077, 8.622, 16.005], [3.211, 7.659, 14.347], [9.314, 6.832, 14.53], [5.761, 5.434, 11.909], [7.358, 7.7, 13.909], [7.096, 9.064, 18.071]]}, "structure_after_r2SCAN": {"cell_angstrom": [10.5, 10.5, 29.0], "elements": "O O Si O O O O Si Si O O Si O O O Si O O Si Si Si O O Si O O O Si O O Si Si O O O O O Si Si O O O Si Si O O Si O O Si O O O O O O O O O Si O Si Si O O O O Si Si O O Si Hf O O O Hf Hf O O O Hf O Hf O Hf Hf O O Hf Hf O O O O Hf O O O O Hf Hf O Hf Hf O O O O O O O O O Hf Hf Hf Hf O O O O O Hf O O Hf O O O O Hf O O O Hf Hf O O O Hf O O O O Gd O O Gd Gd O Yb O O Yb O O O O O O Yb Yb Gd", "tags": "10001011101011000110110111110011001110110101000100010101111001010000100011221212111121222222212221121212211211221112122212211111111212221122122111111111111111111111", "positions_angstrom": [[9.731, 2.384, 11.183], [0.514, 7.755, 8.234], [7.578, 5.099, 6.272], [5.448, 2.96, 7.626], [10.149, 10.247, 11.185], [6.96, 9.418, 6.055], [9.184, 7.754, 11.694], [9.869, 3.492, 12.414], [2.649, 0.51, 9.68], [1.35, 4.02, 5.688], [1.832, 0.701, 13.285], [0.034, 3.964, 6.672], [1.295, 1.37, 9.897], [10.031, 0.712, 14.586], [3.249, 5.728, 5.918], [6.077, 6.374, 8.526], [7.47, 6.648, 5.698], [9.63, 6.248, 9.686], [10.239, 1.115, 10.305], [3.808, 7.034, 6.682], [5.162, 2.515, 11.364], [8.581, 3.399, 13.436], [5.039, 7.69, 5.853], [8.869, 9.347, 11.606], [1.402, 7.088, 12.129], [5.934, 1.201, 10.826], [3.242, 5.115, 12.122], [5.191, 7.952, 10.812], [6.71, 7.757, 7.959], [0.316, 5.029, 7.864], [6.417, 10.427, 9.923], [3.256, 0.515, 12.601], [4.504, 6.445, 8.056], [2.979, 3.756, 7.759], [0.657, 3.271, 13.399], [3.862, 2.053, 12.315], [10.129, 4.962, 11.79], [4.164, 3.02, 8.583], [9.164, 6.152, 11.234], [0.668, 10.071, 17.904], [4.05, 3.232, 5.435], [1.851, 5.935, 9.8], [5.555, 2.891, 6.02], [1.112, 0.442, 14.747], [9.461, 0.794, 8.866], [3.743, 1.508, 8.992], [9.966, 0.881, 7.336], [7.735, 9.75, 10.515], [0.534, 10.145, 7.024], [2.902, 4.169, 6.168], [2.411, 9.718, 8.763], [5.961, 6.579, 10.093], [6.595, 4.036, 5.508], [6.023, 3.426, 12.366], [0.008, 2.388, 7.06], [7.391, 2.129, 15.655], [5.264, 9.28, 9.929], [3.712, 7.362, 10.886], [3.132, 10.426, 11.114], [0.559, 6.25, 8.874], [9.084, 4.483, 6.106], [4.503, 8.935, 14.612], [1.488, 8.949, 7.678], [4.696, 3.518, 10.097], [8.576, 0.774, 6.526], [6.12, 1.372, 5.845], [6.996, 5.216, 7.807], [7.029, 0.372, 6.781], [2.494, 6.34, 11.273], [2.605, 8.134, 6.792], [6.599, 0.377, 8.405], [6.583, 7.89, 6.334], [1.708, 1.575, 17.852], [2.937, 8.661, 19.325], [6.607, 5.245, 23.171], [1.688, -0.003, 21.365], [4.141, 3.629, 19.046], [2.799, 8.744, 21.647], [8.468, 8.985, 19.511], [9.465, 3.495, 21.166], [5.664, 3.317, 17.747], [7.244, 1.929, 17.766], [8.292, 0.133, 17.356], [1.61, 5.336, 17.46], [4.165, 1.747, 23.135], [9.588, 0.056, 19.038], [0.212, -0.007, 22.752], [4.218, -0.003, 21.171], [9.413, 1.746, 23.126], [2.802, 1.746, 21.656], [8.049, 5.244, 21.643], [9.412, 5.249, 23.122], [6.608, 8.74, 23.171], [3.07, 0.151, 17.585], [1.356, 1.745, 23.179], [5.463, -0.009, 22.756], [4.215, 3.494, 21.172], [0.046, 4.782, 16.302], [2.598, 3.494, 17.627], [6.934, 3.492, 21.364], [4.339, 6.932, 19.018], [5.462, 6.991, 22.749], [4.216, 10.218, 13.604], [5.463, 3.492, 22.757], [8.051, 1.743, 21.649], [1.627, 1.687, 15.691], [5.574, 5.287, 19.402], [1.685, 3.494, 21.366], [8.146, 3.778, 18.415], [3.341, 1.775, 19.491], [9.462, 6.993, 21.16], [6.935, -0.007, 21.362], [3.024, 5.275, 19.481], [8.29, 9.589, 13.075], [6.739, 3.792, 14.471], [0.21, 3.494, 22.754], [9.338, 6.472, 16.258], [2.799, 5.246, 21.649], [1.354, 5.247, 23.173], [9.466, -0.002, 21.164], [6.095, 8.842, 14.774], [4.213, 6.992, 21.165], [6.608, 1.741, 23.175], [4.323, -0.163, 19.107], [7.709, 4.852, 15.9], [4.736, 3.895, 14.789], [9.941, 3.301, 19.176], [8.326, 1.629, 19.538], [5.866, 0.654, 18.274], [0.681, 7.26, 16.765], [0.396, 4.959, 18.942], [0.21, 6.994, 22.746], [3.049, 6.825, 17.419], [1.682, 6.995, 21.354], [4.165, 8.742, 23.121], [8.049, 8.743, 21.641], [6.837, 5.149, 17.819], [8.202, 6.572, 17.966], [6.933, 6.994, 21.354], [1.357, 8.741, 23.171], [2.152, 8.8, 17.226], [9.414, 8.745, 23.117], [4.163, 5.247, 23.127], [10.157, 2.208, 17.444], [5.543, 6.579, 17.205], [9.853, 2.929, 15.366], [6.216, 5.806, 14.019], [5.949, 7.85, 12.193], [1.292, 7.275, 14.245], [8.068, -0.103, 15.126], [7.719, 5.725, 11.766], [2.755, 3.734, 13.82], [0.618, 1.679, 19.586], [5.434, 8.608, 19.121], [4.416, 6.101, 15.428], [3.935, 8.896, 16.133], [1.445, 9.42, 15.228], [2.374, 5.39, 15.099], [8.328, 8.225, 15.785], [3.764, 7.596, 14.007], [9.612, 6.591, 14.281], [5.609, 5.533, 12.012], [7.643, 7.502, 13.673], [7.193, 8.591, 17.803]]}, "run_times": ["melt and quench of 2 cells with the learned potential PET-MAD, 64 runs (164 atoms): 2,868 to 4,470 s each on 4 vCPUs (AMD EPYC, Intel Xeon).", "r²SCAN relaxation in VASP, 128 runs (164 atoms): 917 to 5,126 s each on 16 vCPUs (AMD EPYC, Intel Xeon).", "HSE06 single point in VASP, 4 runs (164 atoms): 1,371 to 2,022 s each on 16 vCPUs (AMD EPYC, Intel Xeon)."]}